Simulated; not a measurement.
{"formula": "La2ScSi2", "space_group": "P4/mbm", "property": "orbital make-up of the electronic states", "method": {"name": "r²SCAN, with Löwdin's projections of the states", "program": "our DFT code", "known_error": "In our tests on 61 crystals, our DFT code and VASP agreed within 0.05 eV on a centre and 1 point on a share nine times in ten, but another choice of orbitals often changes a share by 10 to 60% of itself, and typically moves a centre by 0.1 eV, or by 0.3 for an early metal's d and 0.7 for a metal's p."}, "notes": ["Our DFT code projects the states on free atoms' orbitals, made orthogonal by Löwdin's method, and our own script averages over energy, so counts and shares are approximate.", "A shell's centre is the mean energy of the middle 80% of its filled states, over all its element's atoms, and its marks are the means around their 10% and 90% points. Its count includes its share of the bonds, so a formally empty shell has one too.", "Energies are from the Fermi level, and states are counted down to −12 eV, or −17 for La 5d, Sc 3d and Si 3p. A shell may have gaps between its marks, so its centre is a mean and needn't be a level. Weight in a distant band can pull a mark far out, and the centre too.", "Densities of states are of both spins, and are converged to about 5%, except beside narrow peaks and in dips. Those at the Fermi level are averaged over about 0.1 eV, so beside a steep edge they take in its tail.", "The rest of the states lies in shells that aren't named, such as most elements' outer s, or in no orbital, as between the atoms. Most metals' empty p shells aren't projected on, so their neighbours' counts and shares take in part of that weight.", "The d shells of La and Sc are wide enough to take in part of the neighbours' states, so their weight in the filled states and at the Fermi level can be too high.", "The f shell of La is empty in the free atom, so its count is mixed in from other states, and its weight in the filled states and at the Fermi level depends much on the projection."], "caution": "The crystal's structure or ground state is in some doubt; see the notes after the results.", "values": {"filled_shells": {"La 5d": {"electrons_per_atom": 2.3, "centre_eV": -1.9, "lower_mark_eV": -6.1, "upper_mark_eV": -0.4}, "La 4f": {"electrons_per_atom": 0.1, "centre_eV": -1.45, "lower_mark_eV": -4.2, "upper_mark_eV": -0.3}, "Sc 3d": {"electrons_per_atom": 1.6, "centre_eV": -1.31, "lower_mark_eV": -4.2, "upper_mark_eV": -0.2}, "Si 3p": {"electrons_per_atom": 3.0, "centre_eV": -2.18, "lower_mark_eV": -4.8, "upper_mark_eV": -1.0}}, "states_at_the_fermi_level_per_eV_per_atom": 0.59, "mean_states_per_eV_per_atom_in_ranges_from_the_fermi_level": {"−1.5 to 0 eV": 0.75, "−0.3 to 0 eV": 0.55, "0 to 0.3 eV": 0.82, "0 to 1.5 eV": 0.94}, "shares_at_the_fermi_level_percent": {"La 5d": 45, "Sc 3d": 34, "Si 3p": 11, "La 4f": 4, "the rest": 6}, "states_at_the_fermi_level_per_eV_per_atom_of_its_element": {"La 5d": 0.67, "La 4f": 0.061, "Sc 3d": 1.02, "Si 3p": 0.16}}, "structure": {"cell": {"a": 7.491, "c": 4.561}, "sites": [["La", "4g", 0.1776, 0.6776, 0], ["Sc", "2b", 0, 0, 0.5], ["Si", "4h", 0.3833, 0.8833, 0.5]], "relaxed_in": "r²SCAN", "starting_structure": "a calculated one from the Materials Project"}, "ground_state": {"method": "r²SCAN", "program": "our DFT code", "energy_above_hull_meV_per_atom": 15, "magnetic_order": "ferromagnetic", "kind_of_order_is_decided_in_this_method": false}, "notes_on_the_results": {"notes": ["Within 1.5 eV of the Fermi level the density of states, per eV and atom and averaged over about 0.1 eV, is highest (1.35) at +0.55 eV. Within 1.5 eV of the Fermi level it is lowest (0.36) at −0.45 eV.", "The remaining notes are on the crystal's structure and ground state.", "The magnetic order is undecided, since the lowest states are too close to rank with confidence. DFT often gives a metal weak moments that the real one lacks, so this one's may not be real."]}, "run_times": {"this_property": ["Our DFT code, r²SCAN single point with density of states (10 atoms, 200 k-points, 1,215-point k-mesh for the density of states, spin-polarised): 38 s on 16 vCPUs (AMD EPYC)."]}}